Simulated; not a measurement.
{"formula": "K3Sc3MoO8", "space_group": "C2/m", "property": "magnetic ground state among collinear orders", "method": {"name": "r²SCAN+U (U = 2.7 eV on Mo)", "program": "dft", "known_error": "On oxides and halides with a U in our tests, it told rightly whether a magnet has a net moment or is an antiferromagnet in 158 of 184, missed measured ordered moments by 0.3 μB on average, and gave an order to 10 of 11 that really have none. Its competing phases and elements may have used any of our builds. Put on one zero, their energies agreed within 0.13 meV per atom in nine of ten, but about one magnetic run in fifty ended in another state."}, "notes": ["The moments are spins alone, and a site's is that within a sphere whose radius is about 0.4 of its atom's shortest bond. That holds only a third to three quarters of a 4d or 5d ion's spin.", "A label such as O1 counts that element's sites, in the structure's order.", "The gap in r²SCAN+U may be too narrow, but a U on Mo or W can also open a gap in a crystal that is really a metal.", "With a U, an order of the d orbitals can distort a crystal far more than it really does."], "caution": "Some of these results are doubtful; see the notes after them.", "structure": {"cell": {"a": 11.072, "b": 6.321, "c": 7.188, "beta": 120.84}, "sites": [["K", "2a", 0, 0, 0], ["K", "4e", 0.25, 0.25, 0], ["Sc", "2d", 0, 0.5, 0.5], ["Sc", "4f", 0.25, 0.25, 0.5], ["Mo", "2c", 0, 0, 0.5], ["O", "4i", 0.2232, 0, 0.6717], ["O", "4i", 0.277, 0, 0.3268], ["O", "8j", 0.0235, 0.2392, 0.3303]], "relaxed_in": "r²SCAN+U (U = 2.7 eV on Mo)", "starting_structure": "a calculated one from the Alexandria database"}, "values": {"magnetic_order": "antiferromagnetic", "kind_of_order_is_decided_in_this_method": true, "net_moment_μB_per_formula_unit": 0.0, "site_moments_μB": {"Mo": [1.12, -1.12], "O1": [0.05, -0.05]}, "list_of_orders": [{"order": "the ground state's order (spins opposed in none of the Mo–Mo pairs at 6.32 Å, all at 6.37 Å and 2/3 at 7.18 Å)", "energy_meV_per_magnetic_atom": -3.0}, {"order": "spins opposed in none of the Mo–Mo pairs at 6.32 Å, all at 6.37 Å and 1/3 at 7.18 Å", "energy_meV_per_magnetic_atom": -2.7}, {"order": "spins opposed in all of the Mo–Mo pairs at 6.32 Å, half at 6.37 Å and 1/3 at 7.18 Å", "energy_meV_per_magnetic_atom": -1.8}, {"order": "spins opposed in all of the Mo–Mo pairs at 6.32 Å, half at 6.37 Å and 2/3 at 7.18 Å", "energy_meV_per_magnetic_atom": -1.8}, {"order": "parallel spins", "energy_meV_per_magnetic_atom": 0}]}, "ground_state": {"method": "r²SCAN+U", "program": "dft", "energy_above_hull_meV_per_atom": 29}, "notes_on_the_results": {"notes": ["By their coarse meshes of k-points, the list's energies can be several meV off.", "The crystal's structure is within 0.1 Å of space group R-3m.", "The crystal's relaxation began in space group R-3m with 15 atoms in the primitive cell, and didn't keep that symmetry.", "The lowest calculated mixture of competing phases rests on the fitted energy of Mo, with which that metal's compounds are usually off by 0.1 eV for each of its atoms, and seldom by over 0.3. Alloys and other metal-rich compounds of Mo are left out in r²SCAN+U, and one of them might lower the mixture.", "Spins are parallel out to 6.32 Å, and opposed in all of the Mo–Mo pairs at 6.37 Å and in 2/3 at 7.18 Å. The spins form alternating (100) layers, 4.8 Å apart. With its spins parallel, the net moment is 2.00 μB per formula unit, which counts the spin outside the spheres too.", "This is the lowest state found from seven collinear starts. The list's distances and energies, per Mo, are from rougher runs with fewer k-points, on the structure relaxed from parallel spins. With the full k-points, and relaxed only where that promised a gain, this state lies 3.0 meV per Mo below parallel spins. Relaxing this order promised next to no gain, so its structure is the one to which the parallel start relaxed. The list leaves out further states, from −0.3 up.", "The electrons with a U may settle in several states, and this is the lowest that a search found in this cell. The orbitals with a U have less symmetry than the starting structure, and the atoms were free to follow. A run that starts from free atoms' orbitals, with high parallel spins, ends instead in a metal. That lies 20 meV per atom above the lowest state that a search of the orbitals finds, with both on a starting guess that a learned potential had relaxed and DFT hadn't."]}}